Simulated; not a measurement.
{"material": "Hf0.5Zr0.5O2 with Sc on 3.12% of the cation sites and H on 1.56% of the anion sites, stress-free", "series": ["Hf0.5Zr0.5O2 with 1 Sc on cation sites and 1 X on anion sites, in a cell of 32 formula units, stress-free: the element X changes", "Hf0.5Zr0.5O2 with 1 X on cation sites and 1 H on anion sites, in a cell of 32 formula units, stress-free: the element X changes", "Fluorite oxides with 1 Sc on cation sites and 1 H on anion sites, in a cell of 32 formula units, stress-free: the host changes", "Hf0.5Zr0.5O2 with n Sc on cation sites and n H on anion sites, in a cell of 32 formula units, stress-free: the number n changes"], "method": "Plane-wave PAW DFT in our DFT code, with static nuclei, in a neutral periodic cell of 32 formula units, Zr16Hf15ScO63H. Structures were searched with the learned potential PET-MAD, which also proposed the steps, and relaxed on r²SCAN+rVV10's forces at the k-point (¼, ¼, ¼). Values in r²SCAN, PBEsol and LDA are each relaxed again in that functional, on its own lattice, and HSE06's are single points on the r²SCAN+rVV10 structures. Energies, gaps and charges are taken on four k-points that include Γ, after a search for lower electronic states, which also tries spin in the main method, and in the others if the gap is narrow. A gap is between the last filled and the first empty level there, a defect's included. The smooth cutoff is centred at 570 eV, or 510 eV in HSE06. The cell's edges are free and its angles held. The polar phase's long axis is a, its polar and spacer layers alternate along b, and its polar axis is c. Space groups are those of the pure oxides. The starting state was tested for a plateau by relaxing its atoms further, towards 0.001 eV/Å, and then its cell if they moved, and any fall of over 0.5 meV per formula unit was kept. The reversed states and any minimum on a route weren't tested so. The cations are in one fixed quasi-random arrangement. Coordinations are Hoppe's effective ones, with their weighted bond lengths. The dopants' and vacancies' sites aren't searched again in the reversed state, so it can differ in energy. Uniform reversal is a climbing elastic band on which the rows of anions along c are held in step, as is the ions' net shift along a and b. The atoms are otherwise free. A barrier is its top over the starting state. That top wasn't tested for a second unstable direction, so a lower way may lie beside it. The polarisation is half the charge that a reversal moves along c, by Berry phases. Those phases, and the images' and the reversed state's energies, are at (¼, ¼, ¼). The steepest slope is the field along c at which the band's own path would run downhill throughout. Nothing is relaxed in a field, so it only estimates the intrinsic coercive field. Real films switch by nuclei and moving walls, at lower fields. The free path holds no atoms, and its barrier depends on the cell's size. It was searched with PET-MAD, on which its way between the saddles rests. The other methods have only the saddle that is highest in the main one.", "known_errors": ["The checks against measurements give mean differences, for r²SCAN+rVV10 unless another method is named. Our marks were set beforehand. A value's is in brackets, and changes between compositions or stresses have to be within 50% of their size, with 80% going the right way.", "The polarisation by the tetragonal route, against spontaneous ones inferred from Y-doped HfO2 films: 12% off on 3 values (mark 20%). This met our marks.", "That polarisation, against √3 times the remanent one of (111) HfO2 films with Ce, Y or Zr: 2.1 times as large on 5 values (mark 20%); the changes are 46% off; 2 of 2 go the right way. This missed our marks. A remanent value counts only the part of a film that is polar and switches.", "The steepest slope of a uniform reversal's energy against its polarisation, on the route where it's least, against the coercive fields along c of (111) HfO2 films with Ce, Y or Zr: 7.7 times as large on 5 values (mark 50%). This missed our marks. Films switch by nuclei and moving walls.", "Barriers have no measured values. Other dopants weren't checked, nor the effects of vacancies or strain.", "VASP's r²SCAN+rVV10 differs by 4% on 22 barriers (of 74 meV per formula unit on average).", "In undoped crystals, on 24 barriers (of 106 meV per formula unit on average), the differences from the RPA are 5% for r²SCAN+rVV10, 7% for r²SCAN, 5% for PBEsol, 9% for LDA and 12% for HSE06.", "The free path is searched twice, the second time harder, and the lower sound one is kept. ", "Our DFT code warns that the Berry phases' mesh is coarse, but 2×2×4 k-points changed 15 polarisations by 0.3% at most.", "Another quasi-random arrangement of the dopants changed 48 uniform barriers by 11% on average, and 37 meV per formula unit at most."], "doubts": ["Some of these results are doubtful; see the notes after them."], "starting_state": {"r²SCAN+rVV10": {"a_b_c_A": [5.245, 5.039, 5.065], "volume_per_cation_site_A3": 33.47, "by_element": {"Sc": {"coordination": 6.9, "bond_A": 2.15, "bader_charge_e": 2.11}, "Hf": {"coordination": 6.8, "bond_A": 2.131, "bader_charge_e": 2.73}, "Zr": {"coordination": 6.8, "bond_A": 2.144, "bader_charge_e": 2.69}, "O": {"coordination": 3.4, "bond_A": 2.136, "bader_charge_e": -1.36}, "H": {"coordination": 3.0, "bond_A": 2.182, "bader_charge_e": -0.65}}, "mean_anion_shifts_from_fluorite_A": {"tetragonal_along_a": 0.352, "polar_along_c": 0.284, "antipolar_along_c": 0.281}}, "gap_eV": {"r²SCAN+rVV10": 4.54, "HSE06": 5.65}}, "uniform_reversal": {"by the tetragonal structure": {"motion": "The threefold oxygens go back through their fluorite sites, and the same layers end polar.", "barrier_meV_per_formula_unit": {"r²SCAN+rVV10": 59.9, "r²SCAN": 59.2, "PBEsol": 57.1, "LDA": 54.5, "HSE06": 57.6}, "polarisation_uC_per_cm2": {"r²SCAN+rVV10": 52.5, "r²SCAN": 50.8, "PBEsol": 53.1, "LDA": 55.2}, "steepest_slope_as_a_field_there_and_back_MV_per_cm": {"r²SCAN+rVV10": [14.1, 13.8], "r²SCAN": [13.5, 13.0], "PBEsol": [13.5, 13.2], "LDA": [13.8, 13.6]}, "reversed_state's_energy_meV_per_formula_unit": {"r²SCAN+rVV10": 4.0, "r²SCAN": 4.0, "PBEsol": 3.8, "LDA": 4.0}, "r²SCAN+rVV10": {"tetragonal_minimum": "yes", "anions'_mean_travel_against_the_cations_A": 0.569, "effective_charge_of_an_anion_over_that_travel_e": -1.93, "images": {"charge_switched_uC_per_cm2": [0.0, 7.1, 13.8, 21.5, 32.7, 39.4, 51.7, 65.2, 73.6, 83.5, 90.9, 97.8, 104.9], "energy_meV_per_formula_unit": [0.0, 8.1, 26.3, 46.8, 57.5, 55.3, 51.0, 56.4, 59.8, 49.9, 30.6, 12.1, 4.0], "largest_force_left_eV_per_A": 0.05}}, "top": {"r²SCAN+rVV10": {"a_b_c_A": [5.212, 5.067, 5.073], "volume_per_cation_site_A3": 33.49, "by_element": {"Sc": {"coordination": 6.5, "bond_A": 2.134, "bader_charge_e": 2.11}, "Hf": {"coordination": 6.3, "bond_A": 2.124, "bader_charge_e": 2.73}, "Zr": {"coordination": 6.4, "bond_A": 2.139, "bader_charge_e": 2.69}, "O": {"coordination": 3.2, "bond_A": 2.131, "bader_charge_e": -1.36}, "H": {"coordination": 2.7, "bond_A": 2.123, "bader_charge_e": -0.64}}, "mean_anion_shifts_from_fluorite_A": {"tetragonal_along_a": 0.293, "polar_along_c": -0.107, "antipolar_along_c": -0.077}}, "gap_eV": {"r²SCAN+rVV10": 4.67, "HSE06": 5.7}}}, "with the layers changing roles": {"motion": "The spacer layers turn polar as the polar ones turn into spacers. Halfway is the Pbcn structure, or the tetragonal one where the antipolar shift vanishes.", "barrier_meV_per_formula_unit": {"r²SCAN+rVV10": 103.0, "r²SCAN": 74.7, "PBEsol": 102.1, "LDA": 150.8, "HSE06": 59.4}, "HSE06_along_the_band": {"about": "The r²SCAN+rVV10 top is image 8, where the start is 0. HSE06 was run on each inner image whose r²SCAN+rVV10 energy over the start is positive and exceeds 80% of HSE06's at that top, and its highest counts as its top. Its own path wasn't relaxed.", "energy_by_image_meV_per_formula_unit": {"2": 37.0, "3": 57.1, "4": 52.9, "5": 39.0, "6": 26.8, "7": 39.3, "8": 54.8, "9": 59.4, "10": 42.0}}, "another_way": "In r²SCAN+rVV10 this band keeps an antipolar shift halfway, as the Pbcn structure does. A second band to the same state, begun by the tetragonal structure, has a barrier of 64.2 meV per formula unit. So this route's other values aren't for the lowest way to that state.", "polarisation_uC_per_cm2": {"r²SCAN+rVV10": 52.9, "r²SCAN": 51.1, "PBEsol": 53.6, "LDA": 55.8}, "steepest_slope_as_a_field_there_and_back_MV_per_cm": {"r²SCAN+rVV10": [17.8, 16.7], "r²SCAN": [14.7, 13.1], "PBEsol": [17.4, 16.3], "LDA": [22.3, 20.9]}, "reversed_state's_energy_meV_per_formula_unit": {"r²SCAN+rVV10": 9.4, "r²SCAN": 9.2, "PBEsol": 8.9, "LDA": 9.8}, "antipolar_shift_near_halfway_A": {"r²SCAN+rVV10": 0.39, "r²SCAN": 0.39, "PBEsol": 0.38, "LDA": 0.36}, "r²SCAN+rVV10": {"anions'_mean_travel_against_the_cations_A": 0.57, "effective_charge_of_an_anion_over_that_travel_e": -1.94, "images": {"charge_switched_uC_per_cm2": [0.0, 10.7, 22.3, 33.2, 43.3, 49.1, 52.8, 57.3, 63.2, 73.1, 83.8, 95.3, 105.9], "energy_meV_per_formula_unit": [0.0, 15.9, 56.3, 90.5, 102.2, 99.0, 96.3, 99.4, 103.1, 92.6, 61.2, 23.8, 9.4], "largest_force_left_eV_per_A": 0.04}}, "top": {"r²SCAN+rVV10": {"a_b_c_A": [5.547, 5.013, 5.145], "volume_per_cation_site_A3": 35.77, "by_element": {"Sc": {"coordination": 5.9, "bond_A": 2.106, "bader_charge_e": 2.12}, "Hf": {"coordination": 5.8, "bond_A": 2.081, "bader_charge_e": 2.73}, "Zr": {"coordination": 5.7, "bond_A": 2.097, "bader_charge_e": 2.7}, "O": {"coordination": 2.9, "bond_A": 2.088, "bader_charge_e": -1.36}, "H": {"coordination": 2.9, "bond_A": 2.153, "bader_charge_e": -0.65}}, "mean_anion_shifts_from_fluorite_A": {"tetragonal_along_a": 0.494, "polar_along_c": -0.063, "antipolar_along_c": 0.316}}, "gap_eV": {"r²SCAN+rVV10": 4.85, "HSE06": 5.95}}}, "across the cation planes": {"motion": "The threefold oxygens go on through a plane of cations, by the Pbcm structure. That moves charge the opposite way to the other two routes.", "barrier_meV_per_formula_unit": {"r²SCAN+rVV10": 143.8, "r²SCAN": 156.4, "PBEsol": 147.4, "LDA": 143.9, "HSE06": 175.5}, "polarisation_uC_per_cm2": {"r²SCAN+rVV10": 66.8, "r²SCAN": 67.8, "PBEsol": 66.4, "LDA": 66.2}, "steepest_slope_as_a_field_there_and_back_MV_per_cm": {"r²SCAN+rVV10": [15.2, 15.1], "r²SCAN": [16.0, 15.9], "PBEsol": [15.6, 15.6], "LDA": [15.9, 15.9]}, "reversed_state's_energy_meV_per_formula_unit": {"r²SCAN+rVV10": 0.7, "r²SCAN": 0.7, "PBEsol": 0.5, "LDA": 0.5}, "r²SCAN+rVV10": {"anions'_mean_travel_against_the_cations_A": 0.698, "effective_charge_of_an_anion_over_that_travel_e": -2.0, "images": {"charge_switched_uC_per_cm2": [0.0, 8.5, 19.6, 34.1, 50.1, 66.8, 83.4, 99.4, 113.9, 125.0, 133.5], "energy_meV_per_formula_unit": [0.0, 9.3, 38.9, 84.7, 126.8, 143.7, 126.7, 84.9, 39.4, 10.0, 0.7], "largest_force_left_eV_per_A": 0.04}}, "top": {"r²SCAN+rVV10": {"a_b_c_A": [5.276, 4.99, 4.964], "volume_per_cation_site_A3": 32.67, "by_element": {"Sc": {"coordination": 6.0, "bond_A": 2.101, "bader_charge_e": 2.09}, "Hf": {"coordination": 6.1, "bond_A": 2.11, "bader_charge_e": 2.71}, "Zr": {"coordination": 6.1, "bond_A": 2.125, "bader_charge_e": 2.67}, "O": {"coordination": 3.1, "bond_A": 2.104, "bader_charge_e": -1.35}, "H": {"coordination": 2.1, "bond_A": 2.098, "bader_charge_e": -0.66}}, "mean_anion_shifts_from_fluorite_A": {"tetragonal_along_a": 0.368, "polar_along_c": 0.621, "antipolar_along_c": 0.62}}, "gap_eV": {"r²SCAN+rVV10": 4.7, "HSE06": 5.71}}}}, "easiest_uniform_route": {"r²SCAN+rVV10": "by the tetragonal structure", "PBEsol": "by the tetragonal structure", "LDA": "by the tetragonal structure", "HSE06": "by the tetragonal structure or with the layers changing roles (within 2 meV)", "note": "r²SCAN+rVV10 counts the second band with the layers changing roles. The other methods have only the first bands."}, "lowest_free_path_found": {"search": "PET-MAD relaxed 14 paths, towards 3 reversed states. The one that was kept, by its r²SCAN+rVV10 top, began as the route across the cation planes, taken by single rows of oxygen. It has 5 high summits in PET-MAD, of which r²SCAN+rVV10 refined 1. No path began from the second, lower band with the layers changing roles, which might have led to a lower one.", "barrier_meV_per_formula_unit": {"r²SCAN+rVV10": 53.8, "r²SCAN": 58.3, "PBEsol": 53.7, "LDA": 53.1}, "PET-MAD": {"deepest_well_on_the_way_under_both_polar_states_meV_per_formula_unit": 13}, "r²SCAN+rVV10": {"barrier_eV_per_cell": 1.72, "barrier_over_the_lowest_uniform_one": 0.9, "rows_of_oxygen_at_the_top": {"under a fifth of the way": 5, "on their way": 3, "over four fifths of the way": 0}}, "top": {"r²SCAN+rVV10": {"a_b_c_A": [5.24, 5.01, 5.057], "volume_per_cation_site_A3": 33.19, "by_element": {"Sc": {"coordination": 6.9, "bond_A": 2.147, "bader_charge_e": 2.1}, "Hf": {"coordination": 6.7, "bond_A": 2.13, "bader_charge_e": 2.72}, "Zr": {"coordination": 6.6, "bond_A": 2.142, "bader_charge_e": 2.68}, "O": {"coordination": 3.4, "bond_A": 2.132, "bader_charge_e": -1.35}, "H": {"coordination": 2.9, "bond_A": 2.188, "bader_charge_e": -0.65}}, "mean_anion_shifts_from_fluorite_A": {"tetragonal_along_a": 0.353, "polar_along_c": 0.452, "antipolar_along_c": 0.455}}, "gap_eV": {"r²SCAN+rVV10": 4.56, "HSE06": 5.63}}}, "changes": {"from": "Hf0.5Zr0.5O2, stress-free", "the barrier to uniform reversal by the tetragonal structure, in meV per formula unit": {"r²SCAN+rVV10": -2.3, "r²SCAN": -1.9, "PBEsol": -2.1, "LDA": -2.4, "HSE06": -1.8, "methods_agree_on_the_sign": "too close to tell"}, "the barrier to uniform reversal with the layers changing roles, in meV per formula unit": {"r²SCAN+rVV10": 4.7, "r²SCAN": 4.6, "PBEsol": 4.8, "LDA": 6.1, "HSE06": 5.1, "methods_agree_on_the_sign": "yes"}, "the barrier to uniform reversal across the cation planes, in meV per formula unit": {"r²SCAN+rVV10": -4.4, "r²SCAN": -5.4, "PBEsol": -5.0, "LDA": -4.4, "HSE06": -6.0, "methods_agree_on_the_sign": "yes"}, "the barrier on the lowest free path found, in meV per formula unit": {"r²SCAN+rVV10": -3.0, "r²SCAN": -3.1, "PBEsol": -2.6, "methods_agree_on_the_sign": "yes"}, "the polarisation that reverses by the tetragonal structure, in μC/cm²": {"r²SCAN+rVV10": -1.3, "r²SCAN": -1.2, "PBEsol": -1.4, "LDA": -1.5, "methods_agree_on_the_sign": "yes"}, "the polarisation that reverses across the cation planes, in μC/cm²": {"r²SCAN+rVV10": -0.5, "r²SCAN": -0.7, "PBEsol": -0.6, "LDA": -0.5, "methods_agree_on_the_sign": "yes"}}, "r²SCAN+rVV10_structure_at_the_top_by_the_tetragonal_structure": {"cell_A": [[10.423, 0.0, 0.0], [0.0, 10.133, 0.0], [0.0, 0.0, 10.147]], "fractional_positions": {"Sc": "0.9955 0.0082 0.0311", "Hf": "0.9929 0.0036 0.5257; 0.0075 0.2439 0.7790; 0.9951 0.4985 0.5233; 0.0077 0.7497 0.2734; 0.2424 0.2476 0.5271; 0.2441 0.7491 0.5260; 0.5033 0.2484 0.2763; 0.5066 0.2496 0.7761; 0.4922 0.5032 0.0284; 0.4925 0.5025 0.5264; 0.5049 0.7461 0.2789; 0.7518 0.0083 0.7712; 0.7452 0.2452 0.0258; 0.7453 0.2496 0.5231; 0.7410 0.7441 0.0310", "Zr": "0.0045 0.2462 0.2738; 0.9936 0.5040 0.0263; 0.0074 0.7460 0.7706; 0.2526 0.0016 0.2733; 0.2554 0.0032 0.7769; 0.2447 0.2468 0.0251; 0.2532 0.5030 0.2763; 0.2557 0.5031 0.7771; 0.2434 0.7502 0.0260; 0.4958 0.0036 0.0271; 0.4928 0.0042 0.5246; 0.5090 0.7481 0.7752; 0.7553 0.0003 0.2713; 0.7537 0.5003 0.2765; 0.7565 0.5029 0.7752; 0.7483 0.7487 0.5251", "O": "0.1453 0.1233 0.1500; 0.1001 0.1176 0.3991; 0.1454 0.1172 0.6473; 0.1052 0.1162 0.8978; 0.0911 0.3682 0.1351; 0.1569 0.3657 0.3865; 0.0883 0.3609 0.6332; 0.1591 0.3614 0.8813; 0.1445 0.6213 0.1481; 0.1008 0.6187 0.3976; 0.1475 0.6195 0.6476; 0.1026 0.6157 0.8962; 0.0938 0.8676 0.1354; 0.1587 0.8624 0.3823; 0.0914 0.8636 0.6285; 0.1585 0.8593 0.8774; 0.3965 0.1338 0.1474; 0.3496 0.1343 0.3967; 0.3963 0.1359 0.6470; 0.3553 0.1327 0.8972; 0.3401 0.3889 0.1317; 0.4085 0.3884 0.3818; 0.3389 0.3889 0.6302; 0.4106 0.3871 0.8828; 0.3958 0.6338 0.1492; 0.3517 0.6335 0.3985; 0.3984 0.6339 0.6477; 0.3536 0.6315 0.8994; 0.3422 0.8890 0.1307; 0.4083 0.8867 0.3819; 0.3413 0.8874 0.6319; 0.4126 0.8867 0.8825; 0.6453 0.1166 0.1444; 0.6006 0.1181 0.3944; 0.6466 0.1228 0.6456; 0.6035 0.1177 0.8940; 0.5897 0.3619 0.1327; 0.6557 0.3628 0.3841; 0.5902 0.3678 0.6351; 0.6613 0.3621 0.8829; 0.6426 0.6158 0.1506; 0.6013 0.6178 0.4003; 0.6485 0.6226 0.6495; 0.6035 0.6184 0.9014; 0.5913 0.8614 0.1342; 0.6585 0.8622 0.3826; 0.5947 0.8709 0.6359; 0.6716 0.8647 0.8840; 0.8924 0.1354 0.1493; 0.8503 0.1268 0.4004; 0.8958 0.1315 0.6484; 0.8534 0.1281 0.8970; 0.8392 0.3878 0.1302; 0.9054 0.3816 0.3843; 0.8386 0.3877 0.6297; 0.9104 0.3881 0.8805; 0.8939 0.6339 0.1481; 0.8519 0.6282 0.3982; 0.9001 0.6279 0.6457; 0.8541 0.6436 0.8949; 0.8425 0.8867 0.1257; 0.9071 0.8819 0.3865; 0.8464 0.8813 0.6447", "H": "0.9198 0.8927 0.8770"}}, "notes_on_the_results": {"doubts": ["In LDA the band with the layers changing roles turns sharply at its highest image, which thus wasn't climbing when the band ended. So that barrier is only that image's height, and may be no saddle's."]}, "run_times": ["tighter r²SCAN+rVV10 relaxations of the phases in our DFT code, 5 runs (96 atoms): 57 to 89 s each on 8 vCPUs (AMD EPYC 9755).", "one route's r²SCAN+rVV10 relaxations and elastic bands in our DFT code, with starts and steps from PET-MAD, 4 runs (96 atoms): 736 to 980 s each on 8 vCPUs (AMD EPYC 9755).", "a search for paths with PET-MAD, and its r²SCAN+rVV10 saddles in our DFT code, 2 runs (96 atoms): 819 to 1,548 s each on 16 vCPUs (AMD EPYC 9755, Intel Xeon 6975P-C).", "r²SCAN+rVV10 single points in our DFT code, with a search for lower electronic states and Bader charges (96 atoms): 2,266 s on 8 vCPUs (AMD EPYC 9755).", "the phases, bands and saddle relaxed again in r²SCAN, in our DFT code, with steps from PET-MAD (96 atoms): 1,845 s on 8 vCPUs (AMD EPYC 9755).", "tighter r²SCAN relaxations of the phases in our DFT code (96 atoms): 279 s on 8 vCPUs (AMD EPYC 9755).", "r²SCAN single points in our DFT code, with a search for lower electronic states (96 atoms): 1,134 s on 8 vCPUs (AMD EPYC 9755).", "the phases, bands and saddle relaxed again in PBEsol, in our DFT code, with steps from PET-MAD (96 atoms): 1,379 s on 8 vCPUs (AMD EPYC 9755).", "tighter PBEsol relaxations of the phases in our DFT code (96 atoms): 236 s on 8 vCPUs (AMD EPYC 9755).", "PBEsol single points in our DFT code, with a search for lower electronic states (96 atoms): 209 s on 8 vCPUs (AMD EPYC 9755).", "the phases, bands and saddle relaxed again in LDA, in our DFT code, with steps from PET-MAD (96 atoms): 1,506 s on 8 vCPUs (AMD EPYC 9755).", "tighter LDA relaxations of the phases in our DFT code (96 atoms): 131 s on 8 vCPUs (AMD EPYC 9755).", "LDA single points in our DFT code, with a search for lower electronic states (96 atoms): 171 s on 8 vCPUs (AMD EPYC 9755).", "HSE06 single points in our DFT code, with a search for lower electronic states, 2 runs (96 atoms): 73 to 87 s each on one H100.", "r²SCAN+rVV10 single points in our DFT code, with a search for lower electronic states and Berry phases (96 atoms): 2,513 s on 8 vCPUs (AMD EPYC 9755).", "r²SCAN single points in our DFT code, with a search for lower electronic states and Berry phases (96 atoms): 2,300 s on 8 vCPUs (AMD EPYC 9755).", "PBEsol single points in our DFT code, with a search for lower electronic states and Berry phases (96 atoms): 551 s on 8 vCPUs (AMD EPYC 9755).", "LDA single points in our DFT code, with a search for lower electronic states and Berry phases (96 atoms): 623 s on 8 vCPUs (AMD EPYC 9755).", "r²SCAN+rVV10 single points in our DFT code, with a search for lower electronic states (96 atoms): 182 s on 8 vCPUs (AMD EPYC 9755)."]}